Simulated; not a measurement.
{"formula": "BiMnWO6", "space_group": "Cc", "property": "relaxed structure and formation energy", "method": {"name": "r²SCAN+U (U = 1.7 eV on Mn and 3 eV on W)", "program": "dft", "known_error": "On oxides and halides with a U in our tests, it missed measured formation enthalpies by 0.03 eV per atom and volumes by 1% on average. Its competing phases and elements may have used any of our builds. Put on one zero, their energies agreed within 0.13 meV per atom in nine of ten, but about one magnetic run in fifty ended in another state."}, "notes": ["A learned potential took the relaxation's first steps, and DFT finished it. No distortion of lower symmetry was looked for, except any that an order of spins or orbitals brings, so the crystal may be unstable against one.", "The values with spin–orbit coupling rest on a further run, with no atom moved and the spins started along c. All the others leave it out. Without spin–orbit coupling, the formation energy of a compound of Pb or Bi is probably too low.", "The hull is built from a list of measured and predicted phases of these elements, in the same method. Most of those were relaxed by a learned potential and then loosely by DFT, which in a few left the potential's cell as it was.", "The energies of the metals with a U, and of O₂, F₂ and Cl₂, each have a shift that is fitted to measured formation enthalpies.", "A label such as O1 counts that element's sites, in the structure's order.", "The formation energy is relative to rhombohedral Bi, Mn's fitted energy, W's fitted energy and O₂'s fitted energy.", "Our list of phases has no other structure of this formula, so none was compared.", "The formation energy isn't corrected for spin–orbit coupling.", "In our tests on oxides, the gap in r²SCAN with a U missed measured ones by 0.5 eV on average, and was about as often too wide as too narrow.", "r²SCAN+U can choose the wrong magnetic order, or give one to a crystal that really has none.", "With a U, an order of the d orbitals can distort a crystal far more than it really does."], "caution": "Some of these results are doubtful; see the notes after them.", "values": {"formation_energy_eV_per_atom": -1.933, "energy_above_hull_meV_per_atom": 47, "band_gap_eV": 1.49, "gap_is_direct": false, "least_direct_gap_eV": 1.51, "density_g_per_cm3": 7.68, "volume_Å3_per_atom": 13.06, "magnetic_order": "ferromagnetic", "kind_of_order_is_decided_in_this_method": false, "net_moment_μB_per_formula_unit": 4.0, "band_gap_with_spin_orbit_eV": 1.42, "dimensions_of_bonding": 3, "is_polar": true, "nearest_neighbours_Å": {"W–O": 1.82, "Mn–O": 1.91, "Bi–O": 2.23}, "neighbours": {"Bi": "6 O at 2.23 to 2.61 Å [BiO₆ octahedron, uneven bonds, angles 82 to 96°]", "Mn": "6 O (4 at 1.91 to 1.95 and 2 at 2.19 to 2.23 Å) [MnO₆ octahedron, uneven bonds, angles 77 to 98°]", "W": "6 O at 1.82 to 2.08 Å [WO₆ octahedron, uneven bonds, angles 77 to 99°]", "O1 and O4": "1 W at 1.82 to 1.92 Å, 1 Mn at 2.19 to 2.23 Å and 1 Bi at 2.23 to 2.44 Å", "O2 and O3": "1 W at 1.87 to 1.89 Å, 1 Mn at 1.92 to 1.94 Å (W–O–Mn 104 to 105°) and 1 Bi at 2.56 to 2.61 Å", "O5 and O6": "1 Mn at 1.91 to 1.95 Å, 1 W at 1.99 to 2.08 Å and 1 Bi at 2.23 to 2.32 Å"}, "shortest_distances_of_other_pairs_Å": {"Mn–W": 3.0, "Bi–Mn": 3.67, "Bi–W": 3.81}, "lowest_mixture_of_other_formulas": [{"formula": "Bi2W2O9", "space_group": "Pbcn", "share_of_atoms": 0.481, "formation_energy_eV_per_atom": -1.955, "structure_is_from": "the Materials Project"}, {"formula": "BiMn2O5", "space_group": "Pbam", "share_of_atoms": 0.296, "formation_energy_eV_per_atom": -1.814, "structure_is_from": "the Materials Project"}, {"formula": "MnWO4", "space_group": "P2/c", "share_of_atoms": 0.222, "formation_energy_eV_per_atom": -2.255, "structure_is_from": "the Materials Project"}], "energy_above_that_mixture_meV_per_atom": 47}, "structure": {"cell": {"a": 5.125, "b": 9.182, "c": 9.994, "beta": 91.13}, "sites": [["Bi", "4a", 0, 0.0062, 0], ["Mn", "4a", 0.0066, 0.3346, 0.2725], ["W", "4a", 0.0079, 0.336, 0.7559], ["O", "4a", 0.1242, 0.4787, 0.6452], ["O", "4a", 0.1843, 0.186, 0.6688], ["O", "4a", 0.1847, 0.1939, 0.1653], ["O", "4a", 0.2948, 0.3322, 0.883], ["O", "4a", 0.3233, 0.3172, 0.3754], ["O", "4a", 0.363, 0.0024, 0.3646]], "relaxed_in": "r²SCAN+U (U = 1.7 eV on Mn and 3 eV on W)", "before_relaxation": {"source": "a calculated one from the Alexandria database", "space_group": "P-31c", "cell": {"a": 5.287, "c": 9.963}, "sites": [["Bi", "2b", 0, 0, 0], ["Mn", "2c", "1/3", "2/3", 0.25], ["W", "2d", "2/3", "1/3", 0.25], ["O", "12i", 0.0137, 0.3729, 0.6407]]}}, "notes_on_the_results": {"notes": ["The crystal's relaxation began in space group P-31c with 18 atoms in the primitive cell, and didn't keep that symmetry.", "Through its 6 O, Bi shares corners with 6 Mn and 6 W. Through its 6 O, Mn shares edges with 3 W, and corners with 6 Bi. Through its 6 O, W shares edges with 3 Mn, and corners with 6 Bi.", "The magnetic order is undecided, since the lowest states are too close to rank with confidence.", "The gap depends on the order: in r²SCAN+U and on the same k-points, another state, with opposed spins and no net moment, has a gap that is 0.14 eV wider.", "Occupations of the d shells' natural orbitals, out of 1 for each spin, with U = 1.7 eV on Mn and 3 eV on W: Mn, majority 1.00, 0.99 × 2, 0.98, 0.45 and minority 0.25, 0.15, 0.08, 0.07, 0.06; W, majority 0.40 × 2, 0.35, 0.34, 0.33 and minority 0.40 × 2, 0.34, 0.32 × 2.", "The electrons with a U may settle in several states, and this is the lowest that a search found in this cell. The orbitals with a U have less symmetry than the starting structure, and the atoms were free to follow.", "The band gap is indirect, from a point near k = (0.24, 1, −0.32) to a point near k = (0.29, 1, −0.1). At their nearest, the two edges' k-points lie 0.15 Å⁻¹ apart. Both edges of the gap belong to the majority spin. The least direct gap within one spin lies at a point near k = (0.27, 1, −0.21). Here k is in the reciprocal axes of the conventional cell."]}, "run_times": {"relaxation_and_ground_state": ["The learned potential PET-OMat, first guess at the structure, which DFT may not use (18 atoms): 15 s on 4 vCPUs (AMD EPYC).", "r²SCAN+U single point (18 atoms, 48 k-points, spin-polarised): 24 s on 4 vCPUs (AMD EPYC).", "r²SCAN+U search for the lowest filling of the orbitals, 3 runs (18 atoms, 12 k-points, spin-polarised, light settings): 13 s to 3.5 min each on 4 vCPUs (AMD EPYC), summing to 4.0 min.", "r²SCAN+U single point, 12 runs (18 atoms, spin-polarised): from 13 s (24 k-points, light settings) to 46 s (48 k-points) on 4 vCPUs (AMD EPYC), summing to 5.7 min.", "r²SCAN+U single point, 17 runs (spin-polarised): from 13 s (18 atoms, 72 k-points, light settings) to 4.1 min (72 atoms, 48 k-points) on 16 vCPUs (AMD EPYC), summing to 13 min.", "r²SCAN+U relaxation, 2 runs (18 atoms, spin-polarised, 14 steps): 40 s (42 k-points) and 77 s (108 k-points) on 16 vCPUs (AMD EPYC).", "r²SCAN+U single point with band energies, 3 runs (18 atoms, spin-polarised): from 10 s (30 k-points, bands at 20 k-points) to 52 s (192 k-points, bands at 79 k-points) on 16 vCPUs (AMD EPYC), summing to 1.7 min.", "r²SCAN+U+SOC single point with band energies (18 atoms, 30 k-points, bands at 20 k-points): 2.3 min on 16 vCPUs (AMD EPYC).", "Together these used 5.8 vCPU-hours."]}}